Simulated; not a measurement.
{"formula": "VSb2F8", "space_group": "C2/c", "property": "effective masses", "method": {"name": "r²SCAN+U without spin–orbit coupling or phonons, as the bare bands' conductivity masses, averaged over each edge's carriers at 300 K", "program": "The DFT code and BoltzTraP2 26.3.1"}, "notes": ["A carrier's mass is the harmonic mean over directions.", "The distance to the next band is the least at one k-point, among the states within 0.1 eV of the edge.", "A density-of-states mass is that of one band with both spins which would hold as many carriers.", "Spin–orbit coupling on its heavy atoms can change the masses markedly.", "The moments are held in their order, which a real crystal may have lost at 300 K. Another order, even of nearly the same energy, can halve or double a heavy mass.", "Values are capped at 50 mₑ. A heavier mass is only rough, and the interpolation's noise can make it far too light.", "These masses can depend strongly on the U, and with the same U two codes differed by a quarter in one of our tests. Real carriers in such a crystal may hop as small polarons, which are left out.", "Coordinates of k are in the reciprocal axes of the conventional cell.", "The remaining notes are on the crystal's structure and ground state.", "In our tests on five chlorides and bromides, the gap in r²SCAN with a U was up to 1.5 eV too narrow. We have tested no fluoride, whose gap may be several eV too narrow.", "r²SCAN+U can choose the wrong magnetic order, or give one to a crystal that really has none."], "caution": "Some of these results are doubtful; see the notes after them.", "structure": {"cell": {"a": 11.784, "b": 8.091, "c": 10.721, "beta": 129.26}, "sites": [["V", "4e", 0, 0.0818, 0.25], ["Sb", "8f", 0.1669, 0.2112, 0.646], ["F", "8f", 0.0164, 0.0947, 0.9002], ["F", "8f", 0.0192, 0.2536, 0.4113], ["F", "8f", 0.1071, 0.393, 0.7032], ["F", "8f", 0.2238, 0.1007, 0.3803]], "relaxed_in": "r²SCAN+U (U = 1 eV on V)", "starting_structure": "a calculated one from the Alexandria database"}, "values": {"electron_mass_mₑ": 1.4, "electron_masses_by_direction_mₑ": {"at 3° from c": 1.1, "along b": 1.3, "at 3° from the normal to the bc plane": 1.8}, "electron_density_of_states_mass_mₑ": 0.88, "effective_density_of_conduction_states_at_300_K_per_cm3": 2.1e+19, "conduction_bottom_at": "zone-boundary point k = (1, 0, −1)", "distance_to_the_next_conduction_band_of_its_spin_eV": 0.22, "distance_to_the_conduction_bottom_of_the_other_spin_eV": 0.07, "hole_mass_mₑ": "over 50", "hole_masses_by_direction_mₑ": {"at 4° from a": 38, "along b": "over 50", "at 4° from the normal to the ab plane": "over 50"}, "hole_density_of_states_mass_mₑ": 19, "effective_density_of_valence_states_at_300_K_per_cm3": 2.1e+21, "valence_top_at": "Γ", "distance_to_the_next_valence_band_of_its_spin_eV": 0.0, "distance_to_the_valence_top_of_the_other_spin_eV": "over 3"}, "ground_state": {"method": "r²SCAN+U", "program": "dft", "energy_above_hull_meV_per_atom": 107, "magnetic_order": "ferromagnetic", "kind_of_order_is_decided_in_this_method": false}, "notes_on_the_results": {"notes": ["Holes, whose edge lies at Γ: 37.8 mₑ at 4° from a, 84 along b and 220 at 4° from the normal to the ab plane, with a harmonic mean of 70. Their density-of-states mass, that of one band with both spins which would hold as many carriers as all their valleys do, is 18.9 mₑ. At the edge's own wavevector, the next band of its spin lies 0.03 eV lower. Among the states within 0.1 eV of the edge, that vertical distance falls to zero. The other spin's edge lies about 3.24 eV lower.", "The remaining notes are on the crystal's structure and ground state.", "The crystal's relaxation moved far from the starting structure.", "The magnetic order is undecided, since the lowest states are too close to rank with confidence."], "on_the_method": {"known_error": "We have no test on magnets or on bands as narrow as its holes', whose masses depend strongly on the functional and the U, and whose real carriers often hop as small polarons."}}, "run_times": {"this_property": ["r²SCAN+U single point with band energies, 5 runs (22 atoms, 120 k-points, spin-polarised): from 27 s (bands at 44 k-points) to 2.1 min (bands at 320 k-points) on 16 vCPUs (AMD EPYC), summing to 5.8 min.", "BoltzTraP2, band interpolation and Boltzmann transport (22 atoms, 12 bands, 262 irreducible k-points): 5 s on 4 vCPUs (Intel Xeon).", "Together these used 93 vCPU-minutes."]}}